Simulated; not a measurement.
{"formula": "BiInO2", "space_group": "P6_3/mmc", "property": "Seebeck coefficient against doping and temperature", "of": {"carriers": "electrons"}, "method": {"name": "Boltzmann equation at a constant relaxation time, on r²SCAN's bands with spin–orbit coupling", "program": "The DFT code and BoltzTraP2 26.3.1", "known_error": "In our tests on six undoped semimetals at 300 K, it had the wrong sign in four, and missed the measured coefficients by 9 to 177 μV/K. In later tests with the DFT code on ScAs and WSi₂, whose bands overlap by over 1 eV, it had the right signs, and missed their small coefficients by up to 7 μV/K. Our only test on a doped crystal whose bands overlap by over 0.1 eV in r²SCAN was Cu₃SbSe₄, which is really a semiconductor, and there it missed measured coefficients by up to 340 μV/K."}, "notes": ["Each mass is that of one parabolic band with as many electrons and the same conductivity or Seebeck coefficient. Those are of the electrons alone, and count the undoped crystal's own among them. The Seebeck mass is null where no such band was found.", "The values without an axis are for grains of all orientations side by side.", "While one sign of carrier conducts, the coefficient depends on how the relaxation time changes with energy, and not on its length. The second set of values has scattering in proportion to the density of states, which in doped crystals missed measurements by more, nearly always falling short, and sometimes had the wrong sign. Among undoped semimetals it had the measured sign in CoSi, NbP, NbAs, TaAs and ScAs, but on r²SCAN's bands not in Fe₂VAl.", "Doping only moves the Fermi level in the static crystal's bands, which is crude at 10²¹ per cm³. Phonon drag and polarons are left out, and whether the crystal can be so doped or so heated isn't calculated."], "caution": "Some of these results are doubtful; see the notes after them.", "structure": {"cell": {"a": 3.347, "c": 13.818}, "sites": [["Bi", "2c", "1/3", "2/3", 0.25], ["In", "2a", 0, 0, 0], ["O", "4f", "1/3", "2/3", 0.0779]], "relaxed_in": "r²SCAN", "starting_structure": "a calculated one from the Alexandria database"}, "values": {"net_doping_per_cm3": [1e+18, 1e+19, 1e+20, 1e+21], "seebeck_coefficient_microvolt_per_K": {"300 K": [0, 0, 1, 2], "600 K": [1, 1, 1, 3], "900 K": [1, 1, 2, 4]}, "seebeck_coefficient_with_scattering_by_density_of_states_microvolt_per_K": {"300 K": [7, 7, 8, 14], "600 K": [13, 13, 14, 14], "900 K": [14, 14, 15, 11]}, "seebeck_coefficient_by_axis_microvolt_per_K": {"a": {"300 K": [1, 1, 1, 3], "600 K": [2, 2, 3, 5], "900 K": [3, 3, 4, 6]}, "c": {"300 K": [-7, -7, -7, -8], "600 K": [-16, -16, -16, -15], "900 K": [-24, -24, -24, -21]}}, "conductivity_over_relaxation_time_1e18_per_ohm_m_s": {"300 K": [650, 650, 650, 640], "600 K": [640, 640, 640, 630], "900 K": [640, 640, 640, 630]}, "conductivity_over_relaxation_time_by_axis_1e18_per_ohm_m_s": {"a": {"300 K": [900, 900, 900, 880], "600 K": [900, 900, 890, 870], "900 K": [890, 890, 890, 870]}, "c": {"300 K": [140, 140, 150, 160], "600 K": [140, 140, 140, 160], "900 K": [140, 140, 140, 160]}}, "undoped_seebeck_coefficient_microvolt_per_K": {"300 K": 0, "600 K": 1, "900 K": 1}, "undoped_seebeck_coefficient_with_scattering_by_density_of_states_microvolt_per_K": {"300 K": 7, "600 K": 13, "900 K": 14}, "undoped_seebeck_coefficient_by_axis_microvolt_per_K": {"a": {"300 K": 1, "600 K": 2, "900 K": 3}, "c": {"300 K": -7, "600 K": -16, "900 K": -24}}, "undoped_conductivity_over_relaxation_time_1e18_per_ohm_m_s": {"300 K": 650, "600 K": 640, "900 K": 640}, "undoped_conductivity_over_relaxation_time_by_axis_1e18_per_ohm_m_s": {"a": {"300 K": 900, "600 K": 900, "900 K": 890}, "c": {"300 K": 140, "600 K": 140, "900 K": 140}}, "undoped_carriers_of_each_sign_per_cm3": {"300 K": 5e+21, "600 K": 5e+21, "900 K": 5e+21}, "fermi_level_above_the_conduction_band_bottom_eV": {"300 K": [2.0, 2.0, 2.01, 2.1], "600 K": [2.0, 2.0, 2.01, 2.1], "900 K": [1.99, 2.0, 2.0, 2.1]}, "conductivity_mass_in_electron_masses": {"300 K": [0.42, 0.42, 0.42, 0.43], "600 K": [0.42, 0.42, 0.42, 0.43], "900 K": [0.42, 0.42, 0.42, 0.43]}, "seebeck_mass_in_electron_masses": {"300 K": [null, null, null, null], "600 K": [0.32, 0.32, 0.32, 0.31], "900 K": [0.32, 0.32, 0.32, 0.32]}, "overlap_of_these_bands_eV": 3.27}, "ground_state": {"method": "r²SCAN", "program": "dft", "energy_above_hull_meV_per_atom": 67, "magnetic_order": "none"}, "notes_on_the_results": {"notes": ["The undoped crystal's own electrons and holes change the coefficient by 10 μV/K or more up to 10²¹ per cm³ at 300 K, up to 10²¹ at 600 K and up to 10²¹ at 900 K, and the second set's often at heavier doping and lower temperature too. Those values, of which some even have their sign reversed, hang on the overlap, and on giving electrons and holes the same relaxation time. r²SCAN can close a real gap.", "The bands have an overlap of 3.27 eV, against an overlap of 4.12 eV without spin–orbit coupling. A narrow gap or an overlap can change much with the method, and these results with it.", "Within 0.3 eV of their bottom, the conduction bands have minima at H (2 valleys) and at H (2 valleys, 0.18 eV higher). Valleys with a barrier of under 15 meV between them count as one.", "BoltzTraP2 interpolated the bands from 686 k-points that symmetry leaves distinct, and misses further points in and around the overlap by about 4 meV.", "If the real crystal has a gap, even HSE06 may leave it too narrow or closed, since the structure was relaxed without one, which can move the bonds that set it.", "The undoped values hang on the overlap, and the coefficient above all on the assumption that electrons and holes have the same relaxation time.", "No doping that was calculated gives the coefficient the carriers' own sign, so they have no power factor.", "The remaining notes are on the crystal's structure and ground state.", "Spin–orbit coupling takes the ground state's density of states at the Fermi level from 0.13 to 0.16 per eV per atom."]}, "run_times": {"this_property": ["r²SCAN+SOC single point with band energies, 4 runs (8 atoms, 432 k-points): from 9 s (bands at 32 k-points) to 27 s (bands at 243 k-points) on 16 vCPUs (AMD EPYC), summing to 78 s.", "BoltzTraP2, band interpolation and Boltzmann transport (8 atoms, 10 bands, 686 irreducible k-points): 52 s on 4 vCPUs (AMD EPYC).", "BoltzTraP2, band interpolation and search for valleys (8 atoms, 10 bands, 686 irreducible k-points): 40 s on 4 vCPUs (AMD EPYC).", "Together these used 27 vCPU-minutes."]}}